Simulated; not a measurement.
{"series": "Permittivity and gap: perovskite CaTiO₃ with 1 Sc for Ti in 8 formula units, made neutral, in the lowest arrangement found, stress-free", "what_changes": "what makes it neutral", "about": "These values are gathered from the members' own records, and the series may have further members that aren't given here. A pair of members is compared in the methods that have both. The methods disagree on it if two put it in opposite orders, each by more than any stated margin, and it's otherwise too close to tell if one is within that margin. Signs are counted likewise. A percentage is null where the mean size is within the margin. Agreement between methods doesn't show that they're right.", "quantities": [{"quantity": "1000 over the mean static permittivity", "methods_and_checks": ["DFT in VASP at 0 K, in small ordered cells, from structures that the learned potential PET-MAD proposed. Each functional has its own relaxations. A ferroelectric cell's permittivity is that of one frozen domain. So a dopant or strain that makes it more polar can lower it here, and yet raise it at room temperature, by bringing the Curie point nearer. No such permittivity has a check against measurements. Of the checks against measurements that bear on such cells, r²SCAN+rVV10 passed 2 and missed 3, as the members' records say. It missed the check of changes with doping and alloying. A doped cell is one arrangement in one shape of cell, either of which can decide the sign of a change. Undoped CaTiO₃'s permittivity in r²SCAN+rVV10 is about 290 to 590 along its axes, against a measured 170 at room temperature (quoted by Železný and others)."], "members": [{"member": "1 F for O", "note": "By formal charges, its ions' shifts give a polarisation in µC/cm² of 3.8 in r²SCAN+rVV10, 5.5 in PBEsol and 1.1 in the LDA. Its own record lists a doubt.", "r²SCAN+rVV10": 6.1, "PBEsol": 6.4, "LDA": 5.8}, {"member": "1 Nb for Ti", "note": "As the cell repeats, its added Nb and Sc atoms form endless rows of sites under 4 Å apart. By formal charges, its ions' shifts give a polarisation in µC/cm² of 6.3 in r²SCAN+rVV10, 7 in PBEsol and 3.9 in the LDA. Its own record lists a doubt.", "r²SCAN+rVV10": 3.9, "PBEsol": 4.7, "LDA": 5.3}, {"member": "1 Ta for Ti", "note": "As the cell repeats, its added Ta and Sc atoms form endless rows of sites under 4 Å apart. By formal charges, its ions' shifts give a polarisation in µC/cm² of 7.3 in r²SCAN+rVV10, 8.6 in PBEsol and 4.2 in the LDA. Its own record lists a doubt.", "r²SCAN+rVV10": 7.8, "PBEsol": 8.5, "LDA": 6.4}, {"member": "1 interstitial H", "note": "By formal charges, its ions' shifts give a polarisation in µC/cm² of 9.7 in r²SCAN+rVV10, 10.8 in PBEsol and 7.7 in the LDA. Its own record lists a doubt.", "r²SCAN+rVV10": 9.9, "PBEsol": 8.7, "LDA": 9.6}], "agreement": {"margin": 0.3, "all methods": {"on_each_member's_sign": {"agree": 4, "disagree": 0}, "on_each_pair's_order": {"agree": 5, "disagree": 0, "too_close_to_tell": 1}}, "PBEsol against r²SCAN+rVV10": {"on_each_member's_sign": {"agree": 4, "disagree": 0}, "on_each_pair's_order": {"agree": 5, "disagree": 0, "too_close_to_tell": 1}, "mean_difference": 0.15, "mean_absolute_difference_as_percent_of_the_mean_size": 10.8, "mean_absolute_difference_in_changes_between_members_as_percent_of_their_mean_size": 32.5}, "LDA against r²SCAN+rVV10": {"on_each_member's_sign": {"agree": 4, "disagree": 0}, "on_each_pair's_order": {"agree": 6, "disagree": 0}, "mean_difference": -0.15, "mean_absolute_difference_as_percent_of_the_mean_size": 12.3, "mean_absolute_difference_in_changes_between_members_as_percent_of_their_mean_size": 42.6}}}, {"quantity": "the permittivity between fields of ±1 MV/cm along the most polarisable axis", "methods_and_checks": ["DFT in VASP at 0 K, in small ordered cells, from structures that the learned potential PET-MAD proposed. Each functional has its own relaxations. Of the checks against measurements that bear on such cells, r²SCAN+rVV10 passed none and missed 1, as the members' records say. A doped cell is one arrangement in one shape of cell, either of which can decide the sign of a change."], "members": [{"member": "1 F for O", "note": "The field switches it in r²SCAN+rVV10 and PBEsol. Its own record lists a doubt.", "r²SCAN+rVV10": 159.0, "PBEsol": 168.0, "LDA": 131.0}, {"member": "1 Nb for Ti", "note": "As the cell repeats, its added Nb and Sc atoms form endless rows of sites under 4 Å apart. The field switches it in PBEsol. Its own record lists a doubt.", "r²SCAN+rVV10": 149.0, "PBEsol": 157.0, "LDA": 123.0}, {"member": "1 Ta for Ti", "note": "As the cell repeats, its added Ta and Sc atoms form endless rows of sites under 4 Å apart. The field switches it in PBEsol. Its own record lists a doubt.", "r²SCAN+rVV10": 130.0, "PBEsol": 137.0, "LDA": 112.0}, {"member": "1 interstitial H", "note": "Its own record lists a doubt.", "r²SCAN+rVV10": 100.0, "PBEsol": 108.0, "LDA": 85.4}], "agreement": {"margin": 3.9, "all methods": {"on_each_member's_sign": {"agree": 4, "disagree": 0}, "on_each_pair's_order": {"agree": 6, "disagree": 0}}, "PBEsol against r²SCAN+rVV10": {"on_each_member's_sign": {"agree": 4, "disagree": 0}, "on_each_pair's_order": {"agree": 6, "disagree": 0}, "mean_difference": 8.0, "mean_absolute_difference_as_percent_of_the_mean_size": 5.9, "mean_absolute_difference_in_changes_between_members_as_percent_of_their_mean_size": 3.1}, "LDA against r²SCAN+rVV10": {"on_each_member's_sign": {"agree": 4, "disagree": 0}, "on_each_pair's_order": {"agree": 6, "disagree": 0}, "mean_difference": -21.6, "mean_absolute_difference_as_percent_of_the_mean_size": 16.1, "mean_absolute_difference_in_changes_between_members_as_percent_of_their_mean_size": 24.6}}}, {"quantity": "the gap, in eV", "methods_and_checks": ["DFT in VASP at 0 K, in small ordered cells, from structures that the learned potential PET-MAD proposed. Each functional has its own relaxations, but for the hybrids and any G₀W₀, which are on the r²SCAN+rVV10 structures. Of the checks against measurements that bear on such cells, HSE06 passed 1 and missed none, as the members' records say. A doped cell is one arrangement in one shape of cell, either of which can decide the sign of a change."], "members": [{"member": "1 F for O", "note": "Its own record lists a doubt.", "r²SCAN+rVV10": 2.84, "PBEsol": 2.46, "LDA": 2.36, "HSE06": 4.01, "dielectric-dependent hybrid": 4.04}, {"member": "1 Nb for Ti", "note": "As the cell repeats, its added Nb and Sc atoms form endless rows of sites under 4 Å apart. Its own record lists a doubt.", "r²SCAN+rVV10": 2.69, "PBEsol": 2.31, "LDA": 2.23, "HSE06": 3.81, "dielectric-dependent hybrid": 3.83}, {"member": "1 Ta for Ti", "note": "As the cell repeats, its added Ta and Sc atoms form endless rows of sites under 4 Å apart. Its own record lists a doubt.", "r²SCAN+rVV10": 2.82, "PBEsol": 2.45, "LDA": 2.32, "HSE06": 3.97, "dielectric-dependent hybrid": 4.01}, {"member": "1 interstitial H", "note": "Its own record lists a doubt.", "r²SCAN+rVV10": 2.78, "PBEsol": 2.37, "LDA": 2.31, "HSE06": 3.94, "dielectric-dependent hybrid": 3.99}], "agreement": {"margin": 0.02, "all methods": {"on_each_member's_sign": {"agree": 4, "disagree": 0}, "on_each_pair's_order": {"agree": 4, "disagree": 0, "too_close_to_tell": 2}}, "PBEsol against r²SCAN+rVV10": {"on_each_member's_sign": {"agree": 4, "disagree": 0}, "on_each_pair's_order": {"agree": 5, "disagree": 0, "too_close_to_tell": 1}, "mean_difference": -0.385, "mean_absolute_difference_as_percent_of_the_mean_size": 13.8, "mean_absolute_difference_in_changes_between_members_as_percent_of_their_mean_size": 24.5}, "LDA against r²SCAN+rVV10": {"on_each_member's_sign": {"agree": 4, "disagree": 0}, "on_each_pair's_order": {"agree": 4, "disagree": 0, "too_close_to_tell": 2}, "mean_difference": -0.477, "mean_absolute_difference_as_percent_of_the_mean_size": 17.2, "mean_absolute_difference_in_changes_between_members_as_percent_of_their_mean_size": 26.5}, "HSE06 against r²SCAN+rVV10": {"on_each_member's_sign": {"agree": 4, "disagree": 0}, "on_each_pair's_order": {"agree": 5, "disagree": 0, "too_close_to_tell": 1}, "mean_difference": 1.15, "mean_absolute_difference_as_percent_of_the_mean_size": 41.3, "mean_absolute_difference_in_changes_between_members_as_percent_of_their_mean_size": 32.7}, "dielectric-dependent hybrid against r²SCAN+rVV10": {"on_each_member's_sign": {"agree": 4, "disagree": 0}, "on_each_pair's_order": {"agree": 4, "disagree": 0, "too_close_to_tell": 2}, "mean_difference": 1.19, "mean_absolute_difference_as_percent_of_the_mean_size": 42.6, "mean_absolute_difference_in_changes_between_members_as_percent_of_their_mean_size": 44.9}}}]}